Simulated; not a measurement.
{"formula": "Cs2CdGe3S8", "space_group": "P2_12_12_1", "property": "the gap and the moments in HISS, a hybrid with two range separations", "method": {"name": "a middle-range hybrid, starting from the crystal as relaxed in r²SCAN+rVV10", "program": "dft", "run_in": "HISS", "in_general": "HISS has exact exchange only at middle range (Lucero et al., 2012). Spin–orbit coupling and zero-point motion are left out. Allowing for those, in our tests it usually beat HSE06 in main-group semiconductors above 1.5 eV (tetrahedral ones mostly within 0.3), copper and silver halides, and wide-gap ionic crystals, though there it stays too narrow. Narrower gaps were too wide, and transition-metal oxides' by up to 3 eV. The DFT code gives the levels and the moments, and our own scripts find the band edges among them.", "caveats": ["The authors of HISS fitted its three parameters partly to the band gaps of a small set of solids, and this crystal may have been among them."]}, "notes": ["The DFT code calculated the crystal as relaxed in r²SCAN+rVV10, with no atom moved, in HISS, which has exact exchange only at middle range, on PBE: at most 36%, where two electrons are 0.8 Å apart, and none where they meet or are far apart."], "values": {"band_gap_by_HISS_in_eV": 3.89, "excess_of_the_least_direct_gap_over_the_band_gap_by_HISS_in_eV": 0}, "structure": {"cell": {"a": 7.422, "b": 12.317, "c": 17.122}, "sites": [["Cs", "4a", 0.2314, 0.1901, 0.3485], ["Cs", "4a", 0.2466, 0.1273, 0.9469], ["Cd", "4a", 0.026, 1, 0.6527], ["Ge", "4a", 0.0258, 0.5291, 0.3455], ["Ge", "4a", 0.2339, 0.5503, 0.6762], ["Ge", "4a", 0.2398, 0.5582, 0.017], ["S", "4a", 0.0025, 0.1216, 0.7713], ["S", "4a", 0.0056, 0.4186, 0.2383], ["S", "4a", 0.0088, 0.1201, 0.5319], ["S", "4a", 0.0095, 0.4094, 0.4477], ["S", "4a", 0.2137, 0.1309, 0.1506], ["S", "4a", 0.2153, 0.3744, 0.6377], ["S", "4a", 0.2317, 0.382, 0.0539], ["S", "4a", 0.2369, 0.3696, 0.8428]], "relaxed_in": "r²SCAN+rVV10", "starting_structure": "a measured one from the Crystallography Open Database"}, "notes_on_the_results": {"notes": ["Band gap (HISS): 3.89 eV, direct, at a point near k = (0, 0.22, 0). r²SCAN+rVV10's own gap is 2.69 eV, and direct. Here k is in the reciprocal axes of the conventional cell."]}, "run_times": {"this_calculation": ["HISS single point with band energies (56 atoms, 4 k-points, bands at 8 k-points): 58 min on 32 vCPUs (AMD EPYC)."]}}